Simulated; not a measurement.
{"formula": "Ba2MgBi2", "space_group": "Cmc2_1", "property": "surface energy and band edges", "of": {"face": "(0 0 1)", "terminations": ["half a plane of Ba, with Ba at 1.49 Å and Bi at 1.77 Å beneath it as cut", "half a plane of Ba, with Mg at 1.26 Å beneath it as cut"]}, "method": {"name": "r²SCAN+rVV10 on a slab", "program": "dft"}, "notes": ["The cut leaves half of one plane on each side, and a face that ends in a whole plane can have very different values.", "The slab's two sides differ, so its energy and stress are their means, and any pair of numbers is in the order of the terminations.", "The slab is bare and stoichiometric. A learned potential (PET-OMat) chose its cut.", "The values leave out spin–orbit coupling.", "The remaining notes are on the crystal's structure and ground state.", "The ground state's two gaps alone don't show whether spin–orbit coupling has inverted the bands.", "Without spin–orbit coupling, the gap in r²SCAN+rVV10 of a compound of Pb, Bi or Po can be far wider than the real one, as it is in PbTe and Bi₂Te₃.", "With spin–orbit coupling a gap in r²SCAN+rVV10 is usually too narrow, unless the bands are inverted, so it needn't be nearer the real one than the gap without."], "caution": "Some of these results are doubtful; see the notes after them.", "structure": {"cell": {"a": 4.996, "b": 18.659, "c": 8.538}, "sites": [["Ba", "4a", 0, 0.0325, 0], ["Ba", "4a", 0, 0.205, 0.3254], ["Mg", "4a", 0, 0.4076, 0.148], ["Bi", "4a", 0, 0.1686, 0.7278], ["Bi", "4a", 0, 0.4372, 0.7929]], "relaxed_in": "r²SCAN+rVV10", "starting_structure": "a calculated one from the Open Quantum Materials Database", "slab": {"atoms": 60, "thickness_A": 25.6, "surface_cell": {"a": 9.66, "b": 9.99, "gamma": 75.0}}}, "values": {"mean_surface_energy_J_per_m2": null, "ionisation_energy_eV": null, "electron_affinity_eV": null}, "ground_state": {"method": "r²SCAN+rVV10", "program": "dft", "energy_above_hull_meV_per_atom": 0, "magnetic_order": "none"}, "notes_on_the_results": {"notes": ["As cut, the slab has an electric field inside, from a polar cut or from charge that passes between its sides, and it wasn't relaxed. Another termination of this face needn't have one. Such a field tilts a slab's levels, and makes its energy depend on its thickness. So its figures are unreliable, and none is given as a value.", "The cut breaks 7.5 Ba–Bi (3.44 to 3.58 Å) and 2.1 Mg–Bi (3.08 Å) bonds per nm², besides 4.3 Ba–Mg (3.64 to 4.06 Å) and 1.1 Ba–Ba (4.25 Å) contacts, for the two new faces together."], "on_the_method": {"known_error": "None applies, since it gives no value."}}, "run_times": {"this_property": ["The learned potential PET-OMat, first guess at the structure, which DFT may not use (10 atoms): 13 s on 4 vCPUs (AMD EPYC).", "The learned potential PET-OMat, screening and relaxations of candidate slabs, 5 runs (at most 128 atoms): from 30 s (1 face) to 3.9 min (13 faces) on 16 vCPUs (AMD EPYC), summing to 7.2 min.", "r²SCAN+rVV10 relaxation in a fixed cell, 6 runs (cell with vacuum): from 23 s (20 atoms, 15 k-points, 4 steps) to 2.8 min (60 atoms, 6 k-points, 6 steps) on 16 vCPUs (AMD EPYC), summing to 8.1 min.", "r²SCAN+rVV10 single point, 23 runs: from 15 s (20 atoms, 36 k-points) to 4.8 min (60 atoms, 30 k-points, cell with vacuum) on 16 vCPUs (AMD EPYC), summing to 28 min.", "r²SCAN+rVV10 single point, 4 runs: from 20 s (20 atoms, 8 k-points, cell with vacuum) to 34 s (10 atoms, 96 k-points) on 4 vCPUs (AMD EPYC), summing to 1.8 min.", "r²SCAN+rVV10 single point with band energies, 3 runs (cell with vacuum): from 59 s (30 atoms, 24 k-points, bands at 22 k-points) to 3.5 min (80 atoms, 8 k-points, bands at 10 k-points) on 16 vCPUs (AMD EPYC), summing to 8.0 min.", "r²SCAN+rVV10 single point with band energies (10 atoms, 48 k-points, bands at 1 k-point): 14 s on 4 vCPUs (AMD EPYC).", "HSE06 single point with band energies (10 atoms, 48 k-points, bands at 2 k-points): 40 s on 32 vCPUs (AMD EPYC).", "HSE06 single point, 3 runs (cell with vacuum): from 52 s (20 atoms, 8 k-points) to 3.4 min (40 atoms, 4 k-points) on 16 vCPUs (AMD EPYC), summing to 5.9 min.", "Together these used 16 vCPU-hours.", "These runs were for 6 cuts of its faces together."]}}